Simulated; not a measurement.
{"formula": "Zr3Ru", "space_group": "Immm", "property": "relaxed structure and formation energy", "method": {"name": "r²SCAN", "program": "dft", "known_error": "On alloys and other crystals with few anions or none in our tests, it missed measured formation enthalpies by 0.05 eV per atom and volumes by 1.5% on average. Its competing phases and elements may have used any of our builds. Put on one zero, their energies agreed within 0.13 meV per atom in nine of ten, but about one magnetic run in fifty ended in another state."}, "notes": ["A learned potential took the relaxation's first steps, and DFT finished it. No distortion of lower symmetry was looked for, except any that an order of spins or orbitals brings, so the crystal may be unstable against one.", "The hull is built from a list of measured and predicted phases of these elements, in the same method. Most of those were relaxed by a learned potential and then loosely by DFT, which in a few left the potential's cell as it was.", "In our tests the cohesive energies of 22 transition metals missed by 0.4 eV per atom on average, and a compound carries its elements' errors in proportion.", "The states at the Fermi level are averaged over about 0.1 eV.", "A label such as Zr1 counts that element's sites, in the structure's order.", "The formation energy is relative to ω-Zr (lower in r²SCAN than its usual form) and hcp Ru."], "structure": {"cell": {"a": 3.337, "b": 4.907, "c": 9.821}, "sites": [["Zr", "2a", 0, 0, 0], ["Zr", "4j", 0.5, 0, 0.2786], ["Ru", "2c", 0.5, 0.5, 0]], "relaxed_in": "r²SCAN", "before_relaxation": {"source": "a calculated one from the Alexandria database", "space_group": "Immm", "cell": {"a": 3.341, "b": 4.928, "c": 9.815}, "sites": [["Zr", "2a", 0, 0, 0], ["Zr", "4j", 0.5, 0, 0.2758], ["Ru", "2c", 0.5, 0.5, 0]]}}, "values": {"formation_energy_eV_per_atom": -0.321, "energy_above_hull_meV_per_atom": 38, "cohesive_energy_eV_per_atom": 6.16, "band_gap_eV": 0.0, "states_at_fermi_level_per_eV_per_atom": 0.95, "unenhanced_sommerfeld_coefficient_mJ_per_K2_per_mol_of_atoms": 2.23, "density_g_per_cm3": 7.74, "volume_Å3_per_atom": 20.1, "magnetic_order": "none", "dimensions_of_bonding": 3, "is_polar": false, "nearest_neighbours_Å": {"Zr–Ru": 2.74}, "neighbours": {"Zr1": "4 Ru at 2.97 Å and 10 Zr (4 at 3.20, 4 at 3.28 and 2 at 3.34 Å)", "Zr2": "2 Ru at 2.74 Å (75° apart) and 10 Zr at 3.02 to 3.34 Å", "Ru": "8 Zr (4 at 2.74 and 4 at 2.97 Å)"}, "shortest_distances_of_other_pairs_Å": {"Ru–Ru": 3.34}, "lowest_mixture_of_other_formulas": [{"formula": "ZrRu", "space_group": "Pm-3m", "share_of_atoms": 0.5, "formation_energy_eV_per_atom": -0.72, "structure_is_from": "the Materials Project"}, {"formula": "Zr", "share_of_atoms": 0.5}], "energy_above_that_mixture_meV_per_atom": 38}, "notes_on_the_results": {"notes": ["Another structure of this formula, one from Alexandria in space group P4/mmm, lies 5 meV per atom above the crystal, which counts as a tie, and has nearly the same volume.", "No lower state came from starting with parallel or opposed spins. The first, coarse run had moments, which died in the relaxation."]}, "run_times": {"relaxation_and_ground_state": ["The learned potential PET-MAD, first guess at the structure, which DFT may not use (4 atoms): 10 s on 4 vCPUs (Intel Xeon).", "r²SCAN single point, 16 runs: from 7 s (4 atoms, 432 k-points, light settings) to 17 s (8 atoms, 216 k-points, spin-polarised, light settings) on 4 vCPUs (AMD EPYC), summing to 2.9 min.", "r²SCAN single point (8 atoms, 240 k-points, spin-polarised, light settings): 8 s on 16 vCPUs (AMD EPYC).", "r²SCAN relaxation, 3 runs (4 atoms): from 10 s (480 k-points, spin-polarised, 6 steps) to 14 s (2,560 k-points, 5 steps) on 16 vCPUs (AMD EPYC), summing to 35 s.", "r²SCAN single point with band energies (4 atoms, 540 k-points, bands at 408 k-points): 15 s on 4 vCPUs (AMD EPYC).", "Together these used 25 vCPU-minutes."]}}